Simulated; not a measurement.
{"formula": "Rb2YbCdAs2", "space_group": "P-4m2", "property": "spin–orbit splittings at the band edges", "method": {"name": "r²SCAN with spin–orbit coupling", "program": "dft", "known_error": "In our tests on 11 semiconductors with no atom heavier than tellurium, r²SCAN's split-off energies were typically 5% under the measured ones (in Carrier and Wei, arXiv:cond-mat/0403409), while its gaps are usually too narrow, and its spin splittings have had only one test against measurement (Sakano et al., arXiv:1205.3005)."}, "notes": ["The bands, and so the gap, were made self-consistent with spin–orbit coupling, with no atom moved.", "The ground state's gap with the coupling is from another run, whose band edges were sought in another way.", "Coordinates of k are in the reciprocal axes of the conventional cell.", "The remaining notes are on the crystal's structure and ground state.", "r²SCAN binds trivalent Yb too weakly, by about 0.6 eV for each Yb atom beyond its usual error, and divalent YbCl₂ by 0.4, in our tests against measurement.", "r²SCAN puts ytterbium's filled 4f states too high, so the real gap may be much wider than r²SCAN's.", "With spin–orbit coupling a gap in r²SCAN+rVV10 is usually too narrow, so it needn't be nearer the real one than the gap without."], "caution": "Some of these results are doubtful; see the notes after them.", "values": {"r²SCAN_gap_without_the_coupling_eV": 0.15, "r²SCAN_gap_with_the_coupling_eV": 0.05, "valence_top_at": "near k = (0.21, 0.21, 0)", "conduction_bottom_at": "Γ", "valence_spin_splitting_meV": 34, "conduction_spin_splitting_meV": 0, "conduction_spin_splitting_coefficient_α_eV_Å": "under 0.05"}, "structure": {"cell": {"a": 4.741, "c": 8.159}, "sites": [["Rb", "2g", 0, 0.5, 0.3614], ["Yb", "1a", 0, 0, 0], ["Cd", "1b", 0.5, 0.5, 0], ["As", "2g", 0, 0.5, 0.8064]], "relaxed_in": "r²SCAN+rVV10", "starting_structure": "a calculated one from the Open Quantum Materials Database"}, "ground_state": {"method": "r²SCAN+rVV10", "program": "dft", "energy_above_hull_meV_per_atom": 0, "magnetic_order": "none"}, "notes_on_the_results": {"notes": ["In so narrow a gap the coupling may have inverted the bands, which this calculation doesn't check.", "Without the coupling, neither edge is a threefold level that lies clear of the other bands, so no split-off energy is given.", "Spins at the valence edge: the band's two branches lie 34 meV apart. The edge is a valley away from the k-points at which time reversal makes them meet, so it has no linear coefficient.", "Spins at the conduction edge: the band's two branches lie within 1 meV of each other. Near Γ they have no splitting that is linear in k, or one with a coefficient under 0.05 eV Å. The fit gives about 0.047, which is too small to be resolved here.", "The remaining notes are on the crystal's structure and ground state.", "Spin–orbit coupling takes the ground state's density of states at the Fermi level from 0.00 to 1.48 per eV per atom."]}, "run_times": {"this_property": ["r²SCAN single point, 2 runs (6 atoms): 10 s (75 k-points) and 16 s (192 k-points) on 4 vCPUs (Intel Xeon).", "r²SCAN single point with band energies, 2 runs (6 atoms, 128 k-points): 16 s (bands at 14 k-points) and 30 s (bands at 88 k-points) on 4 vCPUs (Intel Xeon).", "r²SCAN+SOC single point with band energies (6 atoms, 96 k-points, with a search for the band edges over many further k-points): 25 s on 16 vCPUs (Intel Xeon).", "Together these used 11 vCPU-minutes."]}}